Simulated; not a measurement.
{"formula": "Mg2Te3", "space_group": "C2/c", "property": "effective masses", "method": {"name": "r²SCAN+rVV10 without spin–orbit coupling or phonons, as the bare bands' conductivity masses, averaged over each edge's carriers at 300 K", "program": "The DFT code and BoltzTraP2 26.3.1", "known_error": "In our tests against HSE06 with spin–orbit coupling, r²SCAN's mean masses were 8% off for the electrons of 12 semiconductors and 13% off for the holes of nine, which were mostly too light."}, "notes": ["A carrier's mass is the harmonic mean over directions.", "The distance to the next band is the least at one k-point, among the states within 0.1 eV of the edge.", "Spin–orbit coupling on its heavy atoms can change the masses markedly.", "Coordinates of k are in the reciprocal axes of the conventional cell.", "The remaining notes are on the crystal's structure and ground state.", "The gap in r²SCAN+rVV10 is typically 20 to 30% too narrow, by our tests."], "structure": {"cell": {"a": 11.907, "b": 6.109, "c": 8.158, "beta": 103.43}, "sites": [["Mg", "8f", 0.12, 0.1897, 0.1001], ["Te", "4e", 0, 0.8727, 0.25], ["Te", "8f", 0.1818, 0.4246, 0.4144]], "relaxed_in": "r²SCAN+rVV10", "starting_structure": "a calculated one from the Open Quantum Materials Database"}, "values": {"electron_mass_mₑ": 0.31, "electron_masses_by_direction_mₑ": {"along b": 0.22, "at 3° from [101]": 0.25, "at 19° from [10−1]": 0.77}, "electron_density_of_states_mass_mₑ": 0.53, "effective_density_of_conduction_states_at_300_K_per_cm3": 9.8e+18, "conduction_bottom_at": "near k = (0, 0.27, 0)", "distance_to_the_next_conduction_band_eV": 0.01, "hole_mass_mₑ": 0.77, "hole_masses_by_direction_mₑ": {"along b": 0.47, "at 6° from the normal to the bc plane": 0.75, "at 6° from c": 2.5}, "hole_density_of_states_mass_mₑ": 2.0, "effective_density_of_valence_states_at_300_K_per_cm3": 7e+19, "valence_top_at": "zone-boundary point k = (0.5, 0.5, 0)", "distance_to_the_next_valence_band_eV": 0.22}, "ground_state": {"method": "r²SCAN+rVV10", "program": "dft", "energy_above_hull_meV_per_atom": 84, "magnetic_order": "none"}, "run_times": {"this_property": ["r²SCAN+rVV10 single point with band energies, 6 runs (10 atoms, 30 k-points): from 8 s (bands at 58 k-points) to 18 s (bands at 320 k-points) on 16 vCPUs (AMD EPYC), summing to 81 s.", "r²SCAN+rVV10 single point with band energies (10 atoms, 30 k-points, bands at 2 k-points): 9 s on 4 vCPUs (AMD EPYC).", "BoltzTraP2, band interpolation and Boltzmann transport (10 atoms, 4 bands, 659 irreducible k-points): 23 s on 4 vCPUs (Intel Xeon).", "Together these used 24 vCPU-minutes."]}}